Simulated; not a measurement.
{"material": "amorphous Al₆₁La₂₈Zr₁₁ oxide", "family": "amorphous high-κ oxides", "design": {"base": "Al", "second": "La", "second_percent": 28, "third": "Zr", "third_percent": 11, "fourth": null, "fourth_percent": 0, "nitrogen": 0}, "nominal_atomic_percent": {"Al": 23.87, "La": 10.96, "O": 60.86, "Zr": 4.31}, "method": "One cell of this glass, which learned potentials quenched from the melt and DFT then relaxed. One cell's values scatter about the glass's. Springs kept the hot anions from pairing. So fast a quench leaves more disorder than a real glass has, and the composition may really crystallise or unmix. VASP then calculated the cells in r²SCAN+rVV10 at one k-point, without spin. A cell counts as relaxed if no force is over 0.15 eV/Å. A learned potential proposes how the ions follow a strain or a field, and directions in which it slides are pinned. That can leave one cell's modulus a fifth too high. The moduli are Voigt's averages, an upper bound. Neighbours are counted within 1.32 times the cation's usual distance to its three nearest anions, and their means are over the cations. The mean bond length averages each kind of bond's median. The formation energy is from the elements' crystals and molecules, whose runs had their own cutoff and k-meshes, with no correction. The electrons' responses are plain r²SCAN's. The spectrum is of independent electrons on a finer mesh, with the empty bands raised by HSE06's shift. Tauc's line is fitted where α is 30,000 to 200,000 per cm, and no gap is given where it ends well below the cells' lowest transitions. The index is at 633 nm, from ε∞ in a finite field, with that spectrum's dispersion.", "check_against_measurements": {"summary": "Against measurements on dense films and bulk glasses of oxides and oxynitrides, this method's mean error, and its root-mean-square error in a change, were: density 1% low and 5% (45 cases); Young's modulus 18% low and 21% (29 cases); index 1% high and 3% (34 cases); dielectric constant κ 3% low and 37% (76 cases); Tauc gap 13% low and 23% (31 cases, and 1 with no value). Over amorphous materials of all sorts, they were 1% high and 2% for 50 bond lengths, and 1% high and 13% for 53 coordination numbers. No formation energy or thermal conductivity was compared.", "properties": {"density": {"bar": "met", "least_change_taken_as_resolved": "12%"}, "Young's modulus": {"bar": "missed, with an error in a change of 21% (23% among films), against a bar of 11% and 64% for predicting no change", "least_change_taken_as_resolved": "26%"}, "refractive index": {"bar": "missed, with an error in a change of 4.1% among films, against a bar of 3.5% and 19% for predicting no change", "least_change_taken_as_resolved": "7%"}, "dielectric constant κ": {"bar": "missed, with an error in a change of 37% (45% among films), against a bar of 15% and 90% for predicting no change", "least_change_taken_as_resolved": "57%"}, "Tauc gap": {"bar": "missed, with an error in a change of 23%, against a bar of 9% and 39% for predicting no change", "least_change_taken_as_resolved": "26%"}, "mean bond length": {"bar": "missed, with an error in a change of 2.7% among films, against a bar of 2% and 22% for predicting no change", "least_change_taken_as_resolved": "4%"}, "mean coordination number": {"bar": "missed, with an error in a change of 13% (15% among films), against a bar of 10% and 69% for predicting no change", "least_change_taken_as_resolved": "17%"}}}, "atoms_in_the_cell": {"Al": 25, "La": 11, "O": 62, "Zr": 4}, "density_g_per_cm3": 4.36, "youngs_modulus_gpa": 101.971, "mean_coordination": 5.325, "mean_bond_length_angstrom": 2.111, "formation_energy_ev_per_atom": -3.42, "static_dielectric_constant": 13.313, "refractive_index": 1.835, "tauc_gap_ev": 5.717, "bulk_modulus_gpa": 88.436, "shear_modulus_gpa": 38.985, "electronic_dielectric_constant": 3.293, "hse06_gap_between_levels_at_gamma_ev": 5.372, "failures": [], "structure_from_the_learned_potential": {"cubic_cell_side_angstrom": 11.08, "positions_angstrom": {"Al": [[10.043, 5.422, 2.437], [8.914, 2.729, 6.131], [5.824, 3.079, 1.312], [1.773, 6.74, 10.912], [1.374, 5.032, 4.03], [10.325, 8.508, 4.754], [3.67, 10.99, 1.273], [4.315, 4.352, 4.458], [7.241, 10.127, 4.629], [6.834, 1.061, 7.392], [7.308, 10.038, 9.826], [6.495, 0.022, 1.66], [1.875, 9.463, 5.589], [8.274, 7.34, 5.931], [7.387, 6.845, 1.011], [10.76, 3.045, 4.147], [4.739, 3.414, 6.681], [6.44, 7.396, 8.475], [4.422, 5.806, 2.069], [10.445, 4.717, 10.448], [1.559, 7.861, 8.108], [5.37, 5.073, 10.441], [5.584, 8.668, 2.717], [9.286, 7.531, 9.161], [0.259, 2.48, 9.095]], "La": [[2.033, 1.776, 6.47], [4.134, 9.611, 8.563], [9.714, 10.658, 7.32], [0.911, 0.197, 3.011], [4.405, 7.304, 5.372], [1.231, 10.863, 10.461], [4.332, 1.909, 9.593], [2.102, 3.498, 1.107], [9.356, 9.151, 1.27], [7.835, 3.973, 8.733], [9.103, 2.022, 1.202]], "O": [[8.089, 7.369, 7.724], [2.779, 6.249, 1.214], [9.189, 4.309, 6.889], [5.052, 10.127, 1.926], [5.459, 1.377, 1.151], [7.059, 8.333, 1.854], [10.847, 7.537, 8.227], [1.62, 9.424, 8.951], [6.204, 5.753, 9.064], [6.425, 0.163, 8.846], [4.034, 2.772, 5.173], [1.069, 5.177, 10.389], [2.716, 8.613, 6.849], [7.309, 3.289, 2.189], [0.688, 7.86, 0.611], [1.701, 6.188, 7.223], [2.368, 9.728, 1.726], [3.66, 10.919, 10.585], [5.362, 7.975, 7.275], [10.415, 2.017, 5.561], [2.158, 0.011, 5.042], [0.527, 4.526, 5.45], [10.009, 6.945, 5.574], [2.523, 1.226, 1.626], [3.348, 3.395, 7.753], [0.207, 0.944, 8.291], [8.544, 7.366, 10.836], [5.924, 2.576, 7.635], [9.915, 3.035, 9.995], [8.434, 6.079, 2.233], [4.313, 3.964, 1.627], [0.653, 3.884, 8.104], [4.836, 5.03, 6.053], [3.531, 0.676, 7.831], [10.341, 4.386, 1.069], [2.174, 8.278, 4.339], [10.849, 8.945, 3.143], [3.768, 4.489, 10.117], [8.595, 8.975, 5.143], [7.555, 10.919, 3.059], [0.49, 6.163, 2.983], [1.256, 3.386, 3.351], [7.518, 3.133, 5.165], [7.623, 10.801, 0.325], [5.783, 6.061, 0.768], [0.128, 9.522, 5.883], [2.611, 7.027, 9.399], [5.868, 9.041, 4.409], [3.048, 5.421, 3.908], [4.295, 7.497, 2.744], [8.955, 9.483, 9.258], [7.228, 11.074, 6.093], [1.673, 2.287, 10.142], [6.244, 3.515, 10.659], [10.534, 0.007, 0.922], [9.564, 5.622, 9.246], [7.267, 6.276, 5.088], [10.344, 1.8, 2.93], [5.527, 5.107, 3.422], [6.244, 8.651, 9.692], [9.588, 4.305, 3.725], [8.462, 1.778, 7.58]], "Zr": [[2.376, 4.919, 8.673], [7.505, 4.645, 3.893], [10.77, 5.571, 6.994], [1.909, 7.874, 2.411]]}}, "structure_relaxed_by_dft": {"cubic_cell_side_angstrom": 11.067, "positions_angstrom": {"Al": [[10.027, 5.419, 2.443], [8.901, 2.713, 6.121], [5.813, 3.071, 1.312], [1.77, 6.736, 10.886], [1.378, 5.046, 4.039], [10.313, 8.49, 4.741], [3.683, 11.002, 1.284], [4.306, 4.331, 4.425], [7.244, 10.118, 4.621], [6.828, 1.052, 7.382], [7.295, 10.027, 9.821], [6.489, 0.027, 1.667], [1.868, 9.446, 5.58], [8.263, 7.335, 5.927], [7.379, 6.839, 1.017], [10.761, 3.064, 4.159], [4.737, 3.399, 6.655], [6.433, 7.384, 8.467], [4.417, 5.808, 2.064], [10.422, 4.717, 10.439], [1.557, 7.837, 8.091], [5.361, 5.068, 10.43], [5.579, 8.662, 2.717], [9.278, 7.517, 9.151], [0.243, 2.476, 9.083]], "La": [[2.027, 1.779, 6.458], [4.115, 9.578, 8.569], [9.703, 10.638, 7.311], [0.912, 0.219, 3.009], [4.406, 7.281, 5.363], [1.249, 10.87, 10.445], [4.333, 1.908, 9.582], [2.088, 3.524, 1.116], [9.373, 9.136, 1.248], [7.819, 3.975, 8.705], [9.084, 2.014, 1.207]], "O": [[8.081, 7.366, 7.72], [2.777, 6.245, 1.2], [9.176, 4.299, 6.864], [5.048, 10.124, 1.943], [5.431, 1.37, 1.148], [7.053, 8.331, 1.85], [10.835, 7.513, 8.217], [1.622, 9.387, 8.956], [6.197, 5.744, 9.054], [6.411, 0.157, 8.835], [4.018, 2.757, 5.151], [1.055, 5.182, 10.365], [2.706, 8.595, 6.84], [7.293, 3.276, 2.191], [0.687, 7.858, 0.605], [1.701, 6.171, 7.201], [2.376, 9.737, 1.727], [3.672, 10.909, 10.58], [5.345, 7.954, 7.273], [10.412, 2.009, 5.557], [2.145, 0.009, 5.043], [0.524, 4.502, 5.443], [9.998, 6.933, 5.567], [2.53, 1.25, 1.622], [3.35, 3.383, 7.734], [0.203, 0.936, 8.283], [8.55, 7.337, 10.828], [5.91, 2.557, 7.624], [9.891, 3.037, 9.984], [8.417, 6.07, 2.244], [4.31, 3.962, 1.632], [0.653, 3.867, 8.086], [4.818, 5.013, 6.028], [3.508, 0.659, 7.84], [10.332, 4.386, 1.072], [2.16, 8.256, 4.337], [10.835, 8.946, 3.133], [3.755, 4.479, 10.111], [8.589, 8.96, 5.128], [7.552, 10.921, 3.06], [0.487, 6.164, 2.983], [1.266, 3.397, 3.349], [7.499, 3.109, 5.156], [7.613, 10.802, 0.325], [5.775, 6.059, 0.767], [0.121, 9.509, 5.872], [2.622, 7.003, 9.378], [5.87, 9.031, 4.407], [3.05, 5.424, 3.884], [4.282, 7.501, 2.728], [8.945, 9.468, 9.261], [7.256, 11.052, 6.094], [1.661, 2.301, 10.135], [6.239, 3.513, 10.65], [10.531, 0.023, 0.915], [9.548, 5.607, 9.218], [7.254, 6.251, 5.111], [10.35, 1.824, 2.928], [5.52, 5.124, 3.416], [6.236, 8.635, 9.69], [9.574, 4.305, 3.732], [8.452, 1.778, 7.581]], "Zr": [[2.376, 4.901, 8.654], [7.493, 4.638, 3.899], [10.751, 5.565, 6.998], [1.92, 7.875, 2.4]]}}, "run_times": ["melt and quench on the learned potential PET-MAD-S 1.6 (with VASP's single points, to correct its pressure), 6 runs (97 to 102 atoms): 5,847 to 7,440 s each on 4 vCPUs (AMD EPYC).", "r²SCAN+rVV10 relaxation in VASP, 6 runs (97 to 102 atoms): 411 to 1,992 s each on 16 vCPUs (AMD EPYC, Intel Xeon).", "r²SCAN response to a field in VASP, 4 runs (97 to 102 atoms): 988 to 3,258 s each on 16 vCPUs (AMD EPYC, Intel Xeon).", "r²SCAN+rVV10 force constants in VASP, 4 runs (97 to 102 atoms): 850 to 1,097 s each on 16 vCPUs (AMD EPYC, Intel Xeon).", "r²SCAN+rVV10 elastic constants in VASP, 6 runs (97 to 102 atoms): 758 to 1,566 s each on 16 vCPUs (AMD EPYC, Intel Xeon).", "HSE06 levels in VASP, 4 runs (97 to 102 atoms): 271 to 574 s each on 16 vCPUs (AMD EPYC).", "r²SCAN optical spectrum in VASP, 4 runs (97 to 102 atoms): 503 to 1,122 s each on 16 vCPUs (AMD EPYC, Intel Xeon)."]}